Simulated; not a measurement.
{"title": "A matched pair for the selective deposition of HfO₂: HfCl₄, with BuSH as the inhibitor, on Cu(111) and on hydroxylated SiC", "precursor": "HfCl₄ [hafnium tetrachloride]", "inhibitor": "BuSH [butanethiol]", "co-reactant": "H₂O [water]", "series": ["Selective deposition: HfCl₄ [hafnium tetrachloride], after BuSH [butanethiol], on two surfaces. The first is bare Cu(111), and the second is each member in turn"], "method": "Plane-wave PAW DFT, on periodic slabs. Learned potentials quenched any glass and proposed the poses and paths, and r²SCAN+rVV10 refined the lowest, so it gives the structures, bond lengths and charges. The other functionals' energies are single points on those structures, with hybrids only where the slab has a gap. A lower pose or path may exist, and only a few sorts of first reaction were searched. On a layer those were up to three sorts at what is left of the surface, and one attack on the inhibitor.", "known_errors": "Such calculations failed our test of whether they predict a measured selectivity. A kinetic rule, which we fixed beforehand, turned their energies into a call of growth on one surface, on the other, or with no selectivity. It was right for 22 of 50 published cases (44%), where always saying “no selectivity” is right for 25. Of the 25 selective cases it got 6 and had 3 backwards, and it called 9 of the other 25 selective. Where all the functionals agreed it was right for 19 of 38. On 24 further cases it got 11, as does that same guess. This tests the slabs, the energies and that rule together, and says nothing of any one energy's accuracy. The simpler comparisons of rates that are given here weren't tested themselves, and neither they nor the methods' agreement should be read as a forecast of whether or where a film grows. Each surface is one small, ideal patch, which is taken to stay as it is. A rate is that of the most reactive site that was found, however scarce, so a face with few such sites can seem as reactive as one with many. Steps, grain boundaries, dirt, later reactions, the precursor's decomposition in the gas and the growth of nuclei are left out, so a ratio of first steps' rates isn't a film's selectivity. This method's transition states missed our check against measurements: r²SCAN+rVV10 put 18 of 19, mostly of small molecules on silicon and metals, lower against the gas than experiments do, and was off by 0.38 eV on average (76% of their mean size, or 3.7 decades in a rate at 250 °C), and rev-vdW-DF2 by 0.30 eV (59%). A second check judged r²SCAN+rVV10's mean errors by pass marks that we fixed beforehand. Its measurements are mostly of small molecules, and its desorptions mostly of weakly bound ones, near 200 K. The 55 free-energy barriers to desorption from metals were 22% off, mostly too high, which passes, but is no better than guessing one value for all (rev-vdW-DF2 was 30% off, mostly too low, and misses). Without Au and Ag r²SCAN+rVV10's error is 32%, which would miss. The 31 on bare oxides and graphite were 18% off, which passes (rev-vdW-DF2 was 29% off, and misses). The 20 prefactors of desorption were 1.5 decades off, mostly too high, which only just passes, but is no better than guessing one value for all. The 16 free-energy barriers to a first reaction on metals were 26% off, mostly too low, which misses (rev-vdW-DF2 was 26% off, mostly too low, and misses). The 14 free-energy barriers to a layer's decomposition on metals were 51% off, mostly too high, which misses, and is no better than guessing one value for all (rev-vdW-DF2 was 50% off, and misses). The worst was four times too high, in a perfect layer that left its fragments no free site, and 3 more layers gave no value. The 10 chances that a precursor reacts at a collision were 4.2 decades off, too high in 8, which misses, and is no better than guessing one value for all (rev-vdW-DF2 was 4.0 decades off, too high in 8, and misses). About half of those references are our estimates from the dose that saturates a face, whereas the calculation is for its best site. The 12 chances that H₂ or CH₄ reacts at a collision with a metal were 1.6 decades off, too high in 12, which passes (rev-vdW-DF2 was 1.0 decades off, too high in 10, and passes). The 43 full layers' densities were 27% off, which misses. On metals the outcome was right for 42 of 43 molecules that react on heating, and 18 of 27 that leave whole, which misses. Another 5 of its slowest cases hadn't ended. No rate was checked for a precursor of Mo, Ru or Hf, on a native oxide, or for any precursor on a layer.", "definitions": "Energies are electronic ones, in eV, with no zero-point term. A binding energy, a top and a reaction energy count from the surface and the molecule apart, and are negative where they lie lower. A reaction's top is its highest saddle, or what stands in for one, and its products may lie higher still. Its barrier is that top above the whole molecule's bound state, as it's given. No barrier was searched between that state and the gas or a path's start, so the desorption barrier is taken as the binding's size. A reaction's values are those of the site where its path was followed, and its product may lie lower at another. A table of the fastest reaction's rates takes each method's own fastest at each temperature. Where an earlier saddle is given, though, it does lie between the gas and the bound state, and the top is the highest after it. But on a layer each reaction's way in from the gas was followed too, and gives the top where it's the harder step. A layer's loss counts from the intact layer, with any co-reactant apart. It's that of one of the better-held molecules, so a weaker one may go sooner, and the last ones later. A method that has no value for it is given r²SCAN+rVV10's in the fates. Those and the uptakes are a freshly dosed layer's, before any co-reactant. A star marks what is bound to the surface, and ·H a molecule or ligand that has taken up a hydrogen.", "rates": {"about": "Rates are by transition-state theory, from each named method's energies on r²SCAN+rVV10's structures, with a value for each temperature. The spread is the range of the methods' logarithms. rev-vdW-DF2 and optB88-vdW are close kin, so their agreement shows little. Gases are ideal, with their translation, rigid rotation, symmetry number and spin. Calculated vibrations are r²SCAN+rVV10's harmonic ones, of the whole molecule and of the surface's light atoms that it engages. A small imaginary one counts as real, and any under 50 cm⁻¹ is raised to that. Vibrations from the clean face are r²SCAN+rVV10's harmonic ones for the same sort of state without the inhibitor, so they leave out any entropy that crowding takes. Estimated vibrations come from a rule of ours, which turns a gas's rigid motions into soft vibrations and is fitted to calculated ones, so their prefactors are only typical ones. On 919 calculated states, most of them outside that fit, it misses the free energy's thermal part by 12% on average (about 13-fold in a rate at 280 °C), and by far more with bulky ligands, so it's shifted to match a like calculated state where there is one. Every site is taken to cover 0.2 nm², to match the calculated one, to ignore its neighbours and to trap each molecule that strikes it while it's empty. Desorption follows from that by detailed balance. Where an earlier saddle lies between the gas and the bound molecule, desorption has to cross that too. “At once” marks a constant over kT/h, about 10¹³ s⁻¹, where this theory fails and no spread is given. A reaction's rate is how fast an unreacted site is converted for good, if that were its only reaction. A product can fall back until its by-product leaves, or until a further step uses it up, which is assumed to take a second. Only the time that a site spends unreacted is counted, so a rate can exceed that step's. A layer's group that leaves as a molecule counts as lost only once it's in the gas. An H atom that splits off an arriving molecule on a metal is assumed not to return. The rate includes the wait for a molecule, so it can't exceed the collisions, and methods that all reach that limit may still differ on the barrier. Tunnelling, other conformers and a weakly bound molecule's free gliding are left out, so the spread isn't the whole error. These are single steps on an ideal face, and not rates of growth.", "celsius": [150, 250, 350], "pressures_Pa": {"precursor": 10, "inhibitor": 100, "co-reactant": 100}}, "surfaces": {"Cu(111)": {"is": "bare Cu(111)", "work_function_eV": {"r²SCAN+rVV10": 4.93}}, "hydroxylated SiC": {"is": "4H-SiC(0001), with one OH on each top Si atom", "note": "The full, ordered layer is an idealised ending. It ends on a hexagonally stacked bilayer, which is one of this polytype's two sorts of terrace.", "slab's_band_edges_from_the_vacuum_eV": {"r²SCAN+rVV10": {"highest_filled": -5.78, "lowest_empty": -3.0}, "HSE06-D3(BJ)": {"highest_filled": -6.28, "lowest_empty": -2.91}}}}, "precursor_on_the_clean_surfaces": {"Cu(111)": {"cell": "0.88 nm², 64 atoms before the gas, 4×4 k-points and 510 eV", "whole_molecule": {"held_by": "4 bonds between its Hf and the face's Cu and 3 bonds between its Cl and the face's Cu", "shortest_distances_Å": {"its Hf to the face's Cu": 2.51, "its Cl to the face's Cu": 2.43}, "its_most_stretched_bond": "Hf–Cl, by 8%", "bader_charge_of_the_bound_molecule_e": -0.3, "binding_energy_eV": {"r²SCAN+rVV10": -1.24, "rev-vdW-DF2": -0.72, "optB88-vdW": -0.78, "spread": "0.52 eV (42%)"}, "vibrations": "calculated", "desorption": {"log10_prefactor_per_second_at_250_C": 16.5, "log10_rate_constant_per_second": {"r²SCAN+rVV10": [3.0, 5.6, 7.4], "rev-vdW-DF2": [9.2, 10.6, 11.6], "optB88-vdW": [8.5, 10.1, 11.1], "spread": [6.2, 5.0, 4.2]}}}, "fastest_reaction_by_r²SCAN+rVV10_at_250_C": {"equation": "HfCl₄ → HfCl₃* + Cl*", "doubts": ["Some of these results are doubtful; see the notes after them."], "sort": "scission of its Hf–Cl bond", "lengths_at_its_top_Å": {"Hf–Cl, parting": 2.95}, "bader_charge_of_the_gas's_atoms_at_its_end_e": -0.21, "reaction_energy_eV": {"r²SCAN+rVV10": -1.19, "rev-vdW-DF2": -0.71, "optB88-vdW": -0.77, "spread": "0.48 eV (40%)"}, "vibrations": "calculated", "log10_prefactor_per_second_at_250_C": 12.8, "notes_on_the_results": {"doubts": ["By r²SCAN+rVV10 at 250 °C its product mostly falls back, so its rate rests on the assumed further step, and would be higher if that is quicker, as when its parts move apart on the metal or one of them desorbs."]}}}, "hydroxylated SiC": {"cell": "0.98 nm², 132 atoms before the gas, 1×1 k-points and 540 eV", "whole_molecule": {"held_by": "3 bonds between its Hf and the face's O and 6 hydrogen bonds between its Cl and the face's H", "shortest_distances_Å": {"its Hf to the face's O": 2.23, "its Cl to the face's H": 2.14}, "its_most_stretched_bond": "Hf–Cl, by 7%", "bader_charge_of_the_bound_molecule_e": -0.02, "binding_energy_eV": {"r²SCAN+rVV10": -1.12, "rev-vdW-DF2": -0.83, "optB88-vdW": -1.06, "HSE06-D3(BJ)": -1.27, "ωB97M-V": -1.27, "spread": "0.44 eV (39%)"}, "vibrations": "calculated", "desorption": {"log10_prefactor_per_second_at_250_C": 13.5, "log10_rate_constant_per_second": {"r²SCAN+rVV10": [1.9, 4.1, 5.6], "rev-vdW-DF2": [3.3, 5.3, 6.6], "optB88-vdW": [3.2, 5.2, 6.5], "HSE06-D3(BJ)": [1.6, 3.8, 5.4], "ωB97M-V": [1.1, 3.5, 5.1], "spread": [2.2, 1.8, 1.5]}}}, "fastest_reaction_by_r²SCAN+rVV10_at_250_C": {"equation": "O–H* + HfCl₄ → O–HfCl₃* + HCl", "doubts": ["Some of these results are doubtful; see the notes after them."], "sort": "exchange of its Cl with the face's O–H", "lengths_at_its_top_Å": {"O–H, parting": 1.11, "H–Cl, forming": 1.67, "Hf–O, forming": 2.15}, "earlier_saddle_on_the_way_to_the_bound_molecule_eV": {"r²SCAN+rVV10": -0.21, "rev-vdW-DF2": -0.03, "optB88-vdW": -0.25, "HSE06-D3(BJ)": -0.32, "ωB97M-V": -0.28, "spread": "0.29 eV (138%)"}, "reaction_energy_with_the_by_product_in_the_gas_eV": {"r²SCAN+rVV10": -1.04, "rev-vdW-DF2": -0.84, "optB88-vdW": -1.02, "HSE06-D3(BJ)": -1.18, "ωB97M-V": -1.2, "spread": "0.36 eV (35%)"}, "desorption_barrier_of_the_by_product_eV": {"r²SCAN+rVV10": 0.39, "rev-vdW-DF2": 0.35, "optB88-vdW": 0.42, "HSE06-D3(BJ)": 0.39, "ωB97M-V": 0.37, "spread": "0.07 eV (18%)"}, "vibrations": "calculated and estimated", "log10_prefactor_per_second_at_250_C": 13.9, "notes_on_the_results": {"doubts": ["Its top has no imaginary vibration among the atoms that were moved, so it's very flat, or needs more of the face to move.", "Its path starts from a form in which the molecule has made an adduct. The one way there that DFT traced has a saddle above the rest of its path, at about -0.21 eV in r²SCAN+rVV10. The bound molecule lies behind that too, so it counts in the rate from the gas, but not in the barrier from there. Another way might be lower."]}}}}, "inhibitor_on_the_clean_surfaces": {"Cu(111)": {"cell": "0.88 nm², 64 atoms before the gas, 4×4 k-points and 510 eV", "whole_molecule": {"held_by": "1 bond between its S and the face's Cu", "shortest_distances_Å": {"its S to the face's Cu": 2.34}, "bader_charge_of_the_bound_molecule_e": 0.05, "binding_energy_eV": {"r²SCAN+rVV10": -1.14, "rev-vdW-DF2": -0.9, "optB88-vdW": -1.0, "spread": "0.24 eV (21%)"}, "vibrations": "calculated", "desorption": {"log10_prefactor_per_second_at_250_C": 17.3, "log10_rate_constant_per_second": {"r²SCAN+rVV10": [4.6, 7.0, 8.7], "rev-vdW-DF2": [7.4, 9.3, 10.6], "optB88-vdW": [6.3, 8.4, 9.9], "spread": [2.8, 2.3, 1.9]}}}, "fastest_reaction_by_r²SCAN+rVV10_at_250_C": {"equation": "BuSH → SBu* + H*, by S–H scission", "doubts": ["Some of these results are doubtful; see the notes after them."], "sort": "scission of its S–H bond", "lengths_at_its_top_Å": {"S–H, parting": 1.67}, "bader_charge_of_the_gas's_atoms_at_its_end_e": -0.68, "reaction_energy_eV": {"r²SCAN+rVV10": -1.89, "rev-vdW-DF2": -1.42, "optB88-vdW": -1.44, "spread": "0.47 eV (25%)"}, "vibrations": "calculated", "log10_prefactor_per_second_at_250_C": 13.1, "notes_on_the_results": {"doubts": ["Its reaction energy is that of a lower form of the product, to which no way was calculated."]}}, "other_reactions": [{"equation": "BuSH → SH* + C₄H₉*", "doubts": ["Some of these results are doubtful; see the notes after them."], "r²SCAN+rVV10": {"reaction_energy_eV": -1.34}, "notes_on_the_results": {"doubts": ["At 250 °C its product mostly falls back.", "Its reaction energy is that of a lower form of the product, to which no way was calculated."]}}]}, "hydroxylated SiC": {"cell": "0.98 nm², 132 atoms before the gas, 1×1 k-points and 540 eV", "whole_molecule": {"held_by": "1 hydrogen bond between its H and the face's O and 1 hydrogen bond between its S and the face's H", "shortest_distances_Å": {"its H to the face's O": 2.25, "its S to the face's H": 2.65}, "bader_charge_of_the_bound_molecule_e": 0.02, "binding_energy_eV": {"r²SCAN+rVV10": -0.53, "rev-vdW-DF2": -0.45, "optB88-vdW": -0.64, "HSE06-D3(BJ)": -0.54, "ωB97M-V": -0.57, "spread": "0.19 eV (36%)"}, "vibrations": "calculated", "desorption": {"log10_rate_constant_per_second": {"r²SCAN+rVV10": [12.1, "at once", "at once"], "rev-vdW-DF2": ["at once", "at once", "at once"], "optB88-vdW": [10.8, 12.1, 12.9], "HSE06-D3(BJ)": [12.0, 13.0, "at once"], "ωB97M-V": [11.7, 12.8, "at once"]}}}, "fastest_reaction_by_r²SCAN+rVV10_at_250_C": {"equation": "OH* + BuSH → SBu* + H₂O", "doubts": ["Some of these results are doubtful; see the notes after them."], "sort": "condensation of its S–H with the face's O–H group", "lengths_at_its_top_Å": {"S–H, parting": 3.22, "Si–O, parting": 2.55, "H–O, forming": 0.98, "Si–S, forming": 2.26}, "reaction_energy_with_the_by_product_in_the_gas_eV": {"r²SCAN+rVV10": 0.86, "rev-vdW-DF2": 0.81, "optB88-vdW": 0.78, "HSE06-D3(BJ)": 0.64, "ωB97M-V": 0.84, "spread": "0.22 eV (26%)"}, "desorption_barrier_of_the_by_product_eV": {"r²SCAN+rVV10": 0.35, "rev-vdW-DF2": 0.28, "optB88-vdW": 0.34, "HSE06-D3(BJ)": 0.3, "ωB97M-V": 0.31, "spread": "0.07 eV (20%)"}, "vibrations": "calculated", "log10_prefactor_per_second_at_250_C": 10.5, "notes_on_the_results": {"doubts": ["A stretch of its way has no located saddle, and a higher one may lie there.", "One of its bonds parts where no saddle was located, so its saddle is that of another stage."]}}}}, "inhibitor_layers": {"Cu(111)": {"form": "a layer of C₄H₉S from BuSH, held by S–Cu bonds (BuSH → C₄H₉S* + ½ H₂)", "molecules_in_the_cell": 9, "molecules_per_nm2": 6.1, "height_Å": 7.9, "bonds_to_the_face": {"S–Cu": {"for_each_molecule": 3.0, "mean_Å": 2.31}}, "share_of_the_face_hidden_from_above": 0.97, "widest_opening_from_above_Å": 0.4, "widest_opening_with_one_missing_Å": 2.2, "energy_of_adding_the_first_eV": {"r²SCAN+rVV10": -1.59, "rev-vdW-DF2": -1.2, "optB88-vdW": -1.23, "spread": "0.39 eV (25%)"}, "loss_by_heat": {"equation": "C₄H₉S* → C₄H₉* + S*", "doubts": ["Some of these results are doubtful; see the notes after them."], "reaction_energy_eV": {"r²SCAN+rVV10": 1.39, "rev-vdW-DF2": 1.29, "optB88-vdW": 1.25, "spread": "0.14 eV (10%)"}, "vibrations": "calculated and estimated", "log10_rate_of_crossing_its_top_per_molecule_per_second": {"r²SCAN+rVV10": [-5.1, -1.6, 0.7], "rev-vdW-DF2": [-3.7, -0.5, 1.7], "optB88-vdW": [-3.4, -0.3, 1.9], "spread": [1.7, 1.3, 1.2]}, "notes_on_the_results": {"doubts": ["By r²SCAN+rVV10 at 250 °C its product mostly falls back, so its rate of crossing is an upper limit on its decomposing by this path.", "In C₄H₉S* → C₄H₉* + S* nothing was followed to the gas. Its products lie where the path ended, which may be far above their lowest places. So the molecule may decompose nearly as fast as it crosses that top."]}}, "loss_by_H₂O": {"equation": "C₄H₉S* + H₂O → BuSH + OH*", "doubts": ["Some of these results are doubtful; see the notes after them."], "reaction_energy_with_the_by_product_in_the_gas_eV": {"r²SCAN+rVV10": 1.75, "rev-vdW-DF2": 1.65, "optB88-vdW": 1.76, "spread": "0.11 eV (6%)"}, "the_same_with_the_product_settled_to_a_lower_form_which_the_rates_do_not_use_eV": {"r²SCAN+rVV10": 1.51, "rev-vdW-DF2": 1.42, "optB88-vdW": 1.52, "spread": "0.10 eV (7%)"}, "vibrations": "calculated", "notes_on_the_results": {"doubts": ["A stretch of its way has no located saddle, and a higher one may lie there.", "This is of H₂O's binding. No bound state of the whole molecule was found."]}}}, "hydroxylated SiC": {"no_layer": "No layer was built, since by r²SCAN+rVV10 the whole molecule leaves within a second even at 100 °C, and no reaction that was found would leave a lasting product within an hour at 1 kPa and up to 400 °C."}}, "precursor_on_a_full_layer": {"Cu(111)": {"note": "These take the layer as given, though r²SCAN+rVV10 doesn't show it to stay at 350 °C.", "cell": "1.48 nm², with 234 atoms in the slab and its layer, 2×2 k-points and a cutoff of 510 eV", "whole_molecule": {"held_by": "no bond or hydrogen bond, going by distances", "shortest_distances_Å": {"its Hf to an inhibitor's H": 2.91}, "height_of_its_Hf_above_the_undisturbed_layer's_highest_heavy_atom_Å": 3.7, "bader_charge_of_the_bound_molecule_e": -0.02, "binding_energy_eV": {"r²SCAN+rVV10": -0.3, "rev-vdW-DF2": -0.29, "optB88-vdW": -0.44, "spread": "0.15 eV (50%)"}, "vibrations": "estimated", "desorption": {"log10_rate_constant_per_second": {"r²SCAN+rVV10": ["at once", "at once", "at once"], "rev-vdW-DF2": ["at once", "at once", "at once"], "optB88-vdW": [12.5, "at once", "at once"]}}}, "fastest_reaction_by_r²SCAN+rVV10_at_250_C": {"equation": "HfCl₄ → HfCl₃* + Cl*", "doubts": ["Its way in between the inhibitors wasn't followed all the way from the gas, and may have a higher point.", "Some of these results are doubtful; see the notes after them."], "sort": "scission of its Hf–Cl bond", "lengths_at_its_top_Å": {"Hf–Cl, parting": 3.44}, "vibrations": "from the clean face and estimated", "log10_prefactor_per_second_at_250_C": 12.7, "notes_on_the_results": {"doubts": ["Its product is a neutral HfC₄H₉SCl₃ with no bond to the face or the layer, which could desorb. That wasn't calculated, so its rate isn't that of anything's staying, and leaves out any escape before that product falls back.", "The search moved inhibitors by up to 2.3 Å across the face, and the energies include that. No barrier to those moves was calculated, so the layer may block more than this shows.", "Other bonds changed too, or an inhibitor was pushed up, and the energies include that."]}}}}, "precursor_on_a_layer_with_one_molecule_missing": {"Cu(111)": {"note": "These take the layer as given, though r²SCAN+rVV10 doesn't show it to stay at 350 °C.", "cell": "1.48 nm², with 220 atoms in the slab and its layer, 2×2 k-points and a cutoff of 510 eV", "not_searched": ["The products of scission of its Hf–Cl bond didn't keep their bonds as DFT relaxed them."], "whole_molecule": {"held_by": "no bond or hydrogen bond, going by distances", "shortest_distances_Å": {"its Hf to an inhibitor's H": 3.04}, "height_of_its_Hf_above_the_undisturbed_layer's_highest_heavy_atom_Å": 1.5, "bader_charge_of_the_bound_molecule_e": 0.01, "binding_energy_eV": {"r²SCAN+rVV10": -0.52, "rev-vdW-DF2": -0.45, "optB88-vdW": -0.69, "spread": "0.24 eV (46%)"}, "vibrations": "estimated", "desorption": {"log10_prefactor_per_second_at_250_C": 16.5, "log10_rate_constant_per_second": {"r²SCAN+rVV10": [11.6, 12.6, "at once"], "rev-vdW-DF2": [12.4, "at once", "at once"], "optB88-vdW": [9.6, 10.9, 11.8], "spread": [2.8, null, null]}}}}}, "comparison": {"about": "These are calculated steps on ideal slabs, and no forecast of whether or where a film grows, even where the methods agree. A rule that we built on such steps called 22 of 50 published cases of selective deposition rightly (44%), where always saying “no selectivity” gets 25. What follows comes from the same states as the rates above. The precursor's uptake is how often an empty site gains it for at least a second. Where the bound molecule stays that long, every collision is assumed to count, less any that a calculated saddle before that state turns back. Otherwise it's the collisions times the chance of its likeliest reaction that leaves its central atom there. It has a range where a product can fall back or carry that atom off, or where the whole molecule, if it ignored its neighbours, would fill most sites but leaves within a second, as the further step that uses that state up takes a second or no time. Where r²SCAN+rVV10 has a by-product leave within that second, its calculated exit is the further step, and gives no range. By our own criterion the inhibitor stays where a lone molecule takes the layer's form within 100 s at 100 Pa, and then can't return to the gas within a second. A form that loses an H to a metal, or an acidic one to a bare metallic nitride's N or a metal's adsorbed O (whose hop to the metal is assumed), stays instead unless it's over 0.2 eV uphill in free energy, with that H adsorbed or gone as H₂ at 0.1 Pa, and always where we lack the H's energy. The layer is then taken to be complete, unless heat removes one of its molecules, or takes one over the top of a scission on a metal (other than a β hydrogen's), within a second, which may only thin it, and the precursor then has no rate. Nor has it where a form that wouldn't last crosses such a top, or loses one of two fragments other than H, sooner than it returns to the gas. Otherwise, where no form stays the surface is taken to be clean, though a few molecules may still break there, and where only another form does, whose layer wasn't calculated, the precursor has no rate. A layer is full by our own cut-off on what a further molecule gains, and a missing molecule's site is as it was before the inhibitor came. Further bonds, cross-links and reactions of a molecule's leftover ligands are left out, and only a few sorts of loss were searched. A form that has given off a by-product is assumed not to return, though on a hydroxylated oxide it might, by taking a neighbouring OH's proton.", "the_inhibitor's_fate": {"Cu(111)": {"r²SCAN+rVV10": ["stays", "stays", "may decompose"], "rev-vdW-DF2": ["stays", "stays", "may decompose"], "optB88-vdW": ["stays", "stays", "thins or decomposes"]}, "hydroxylated SiC": {"r²SCAN+rVV10": ["reacts too slowly to stay", "reacts too slowly to stay", "reacts too slowly to stay"], "rev-vdW-DF2": ["reacts too slowly to stay", "reacts too slowly to stay", "reacts too slowly to stay"], "optB88-vdW": ["reacts too slowly to stay", "reacts too slowly to stay", "reacts too slowly to stay"], "HSE06-D3(BJ)": ["reacts too slowly to stay", "reacts too slowly to stay", "reacts too slowly to stay"], "ωB97M-V": ["reacts too slowly to stay", "reacts too slowly to stay", "reacts too slowly to stay"]}}, "log10_of_the_precursor's_uptake_on_Cu(111)_over_that_on_hydroxylated SiC": {"without the inhibitor": {"r²SCAN+rVV10": ["0.2 to 3.3", "-2.0 to 3.5", "-3.5 to 3.7"], "rev-vdW-DF2": ["-3.5 to 5.3", "-5.0 to 5.2", "-6.0 to 5.0"], "optB88-vdW": ["-5.3 to 2.8", "-6.4 to 3.1", "-7.2 to 3.3"], "spread": [5.5, 4.4, 3.7]}}, "at_250_C": {"the inhibitor": "By r²SCAN+rVV10, on Cu(111) the inhibitor stays, and on hydroxylated SiC it reacts too slowly to stay. On Cu(111) heat breaks up a better-held molecule of the layer in very roughly 10^2 s (C₄H₉S* → C₄H₉* + S*, +1.4 eV), though its fragments lie so high, where its path ended, that they would nearly always rejoin. What that leaves can differ from the calculated gap.", "without the inhibitor": "By r²SCAN+rVV10, on Cu(111) the precursor is taken up by reacting (HfCl₄ → HfCl₃* + Cl*), at about 10^-1 s⁻¹, or at about 10^4 s⁻¹ if that product, which can fall back, is used up at once. On hydroxylated SiC the precursor is taken up by reacting (O–H* + HfCl₄ → O–HfCl₃* + HCl), at about 10^1 s⁻¹. On hydroxylated SiC that reaction may have an easier way than the one that is given, so the rate may be too low. Its calculated uptake is left undecided between the two by all 3 methods."}}, "run_times": {"about": "Measured hours of all the calculations that this pair draws on, most of which other records share. A card is a GPU.", "programs": ["dft", "dft", "PET-MAD-S 1.6.0", "dft-python", "simple-dftd3 1.7"], "r²SCAN+rVV10": {"core_hours": 1065.71}, "rev-vdW-DF2": {"core_hours": 173.24}, "optB88-vdW": {"core_hours": 174.69}, "HSE06-D3(BJ)": {"core_hours": 17.73}, "ωB97M-V": {"core_hours": 43.96}, "searches, and other runs": {"core_hours": 818.83, "card_hours": 0.22}}}